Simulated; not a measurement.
{"formula": "La6Ir2PtN", "space_group": "P2_1/c", "property": "Bader charges", "method": {"name": "r²SCAN, with Bader's analysis of the density", "program": "our DFT code", "known_error": "In our tests on over 100 crystals, our DFT code's and VASP's mean charges of an element differed by 0.01 e in the median, and by about 0.3 e at most, in perchlorates, where our DFT code's match a calculation with all the electrons."}, "notes": ["Sites are numbered by element in the order of the structure's list, and are given only where an element's atoms differ by 0.05 e or more.", "A Bader charge is not an oxidation state: in a salt it's usually smaller, and in an alloy it also counts how the atoms share the space.", "Our own script averages the atoms' charges, and gives any maximum of the density on a bond between two like atoms of a non-metal or metalloid to those atoms.", "Electrons between the atoms, as in an electride, count as an atom's unless the density has a maximum there.", "The values leave out spin–orbit coupling."], "structure": {"cell": {"a": 6.931, "b": 7.427, "c": 12.335, "beta": 122.12}, "sites": [["La", "4e", 0.1256, 0.0627, 0.2665], ["La", "4e", 0.2773, 0.6638, 0.0787], ["La", "4e", 0.4071, 0.1892, 0.0659], ["Ir", "4e", 0.3025, 0.0986, 0.7638], ["Pt", "2a", 0, 0, 0], ["N", "2d", 0.5, 0, 0.5]], "relaxed_in": "r²SCAN", "starting_structure": "a calculated one from the Alexandria database"}, "values": {"mean_charges_e": {"La": 1.31, "Ir": -2.18, "Pt": -1.71, "N": -1.81}, "charges_of_unlike_sites_e": {"La1": 1.27, "La2": 1.34, "La3": 1.34}, "mean_basin_volumes_Å3": {"La": 24.8, "Ir": 36.0, "Pt": 31.9, "N": 16.3}}, "ground_state": {"method": "r²SCAN", "program": "our DFT code", "energy_above_hull_meV_per_atom": 66, "magnetic_order": "none"}, "run_times": {"this_property": ["Our DFT code, r²SCAN single point with Bader charges (20 atoms, 168 k-points): 53 s on 16 vCPUs (Intel Xeon)."]}}